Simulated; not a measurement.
{"formula": "Y3Ir2AuIn3", "space_group": "P-62m", "property": "phonon-limited electrical resistivity", "method": {"name": "Harmonic phonons and their coupling to the electrons by linear response in r²SCAN, without spin–orbit coupling, and then the Boltzmann equation, whose result our own script scales to the converged plasma energy", "program": "dft", "known_error": "In our tests it gave 0.35 to 1.6 times the measured resistivities of 37 compounds, and typically 0.85 times."}, "notes": ["The mesh of phonons stands for a supercell 12 Å wide. The electrons' smearing of 0.4 eV, with which the phonons were calculated, can hide a weak charge-density wave. For the sums over the Fermi surface, the phonons and their coupling were interpolated onto a much denser mesh.", "The resistivity that is given without an axis is the inverse of the conductivity's mean over directions, the mean free path is a mean too, and the plasma energy a root mean square.", "Spin–orbit coupling is left out, which may matter with Ir and Au.", "In our tests on 20 superconductors, λ in r²SCAN was typically 1.5 times the value inferred from experiment."], "caution": "Some of these results are doubtful; see the notes after them.", "values": {"resistivity_300K_microohm_cm": 43, "resistivity_by_axis_300K_microohm_cm": {"a": 70, "c": 24}, "resistivity_rise_300K_percent_per_K": 0.35, "resistivity_77K_microohm_cm": 8.6, "resistivity_of_8nm_wire_along_best_of_three_axes_300K_microohm_cm": 30, "current_weighted_mean_free_path_300K_nm": 3.8, "drude_lifetime_300K_fs": 7.0, "electronic_thermal_conductivity_by_wiedemann_franz_300K_W_per_m_K": 17, "plasma_energy_eV": 4.0, "plasma_energy_by_axis_eV": {"a": 3.2, "c": 5.3}, "root_mean_square_fermi_speed_1e6_m_per_s": 0.42, "states_of_both_spins_at_fermi_level_per_eV_per_atom": 0.76, "electron_phonon_coupling_lambda": 0.64, "transport_electron_phonon_coupling": 0.62, "phonon_energy_below_which_half_of_the_transport_coupling_lies_meV": 11, "phonon_energy_below_which_half_of_the_resistivity_at_77K_lies_meV": 10}, "structure": {"cell": {"a": 7.635, "c": 3.867}, "sites": [["Y", "3f", 0.4092, 0, 0], ["Ir", "2d", "1/3", "2/3", 0.5], ["Au", "1a", 0, 0, 0], ["In", "3g", 0.7315, 0, 0.5]], "relaxed_in": "r²SCAN", "starting_structure": "a calculated one from the Open Quantum Materials Database"}, "ground_state": {"method": "r²SCAN", "program": "dft", "energy_above_hull_meV_per_atom": 23, "magnetic_order": "none"}, "notes_on_the_results": {"notes": ["In μΩ cm, the resistivity is 1207 times the transport coupling, λ_tr, over the square of the plasma energy in eV, times 0.98 for how fully 300 K excites the phonons, and times 0.95 for the rest: the current favours the states that scatter least, and the bands change within kT of the Fermi level. The rise with temperature and the value at 77 K are by Ziman's formula, which at 77 K lay 10 to 80% above the full Boltzmann equation in our tests.", "The wire is a square one along c, the best of three directions at right angles, whose walls scatter every electron diffusely. Wires in other directions may differ: in our two tests on cubic metals, they gave up to 7% more in NiAl, and about twice as much in ReO₃.", "The mean free path isn't scaled to the converged plasma energy, and its convergence with the mesh for the Fermi surface wasn't checked. With an eighth of the points on the mesh for the Fermi surface, the resistivity comes out within 1%, and the wire's differs by 1%. The full mesh's density of states is within 3% of the converged one. The phonons' own mesh wasn't refined. At q = (0, 0, 0.5) and q = (0.5, 0, 0.5) in the reciprocal axes of the cell that is given, where a distortion would double the primitive cell, the phonons are merely interpolated, so an instability there could be missed."]}, "run_times": {"this_property": ["r²SCAN single point, 2 runs (9 atoms): 10 s (54 k-points) and 36 s (637 k-points) on 4 vCPUs (Intel Xeon).", "r²SCAN relaxation (9 atoms, 250 k-points, 5 steps): 35 s on 4 vCPUs (Intel Xeon).", "r²SCAN DFPT electron–phonon coupling with its ground state, Boltzmann resistivity and Eliashberg equations (9 atoms, 324 k-points, 12-point q-mesh, 6,144-point fine k- and q-mesh): 11 min on 60 vCPUs (Intel Xeon).", "Together these used 11 vCPU-hours."]}}